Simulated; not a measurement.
{"formula": "Rb2UNp2Te6", "space_group": "C2/m", "property": "magnetic ground state among collinear orders", "method": {"name": "r²SCAN+rVV10", "program": "dft", "known_error": "On compounds of Ce, Yb and the actinides in our tests, it told rightly whether a magnet has a net moment or is an antiferromagnet in 29 of 41, and gave moments to 30 of 43 that have no magnetic order."}, "notes": ["The moments are spins alone, and a site's is that within a sphere whose radius is about 0.4 of its atom's shortest bond.", "A label such as Te1 counts that element's sites, in the structure's order.", "The values with spin–orbit coupling rest on a further run, with no atom moved and the spins started along c. All the others leave it out. A small change in an actinide's spin doesn't show that the coupling matters little.", "The polarisation is averaged over about 0.1 eV.", "A partly filled 5f shell has several states in r²SCAN, and a calculation can end in one that is up to 0.1 eV per atom above the lowest, with another gap and another ranking of the magnetic orders. In our tests, r²SCAN's volumes for metals with moments on uranium, plutonium or americium ran from 6% too small to 15% too large.", "The moments on uranium and neptunium are the spins alone, without the orbital moment, which opposes the spin and is usually as large or larger. The real moments on uranium and neptunium, and their order, may be quite different, and in many such metals they vanish.", "r²SCAN+rVV10 can give a metal moments that are too large, or that the real one lacks, and can choose the wrong order."], "caution": "Some of these results are doubtful; see the notes after them.", "structure": {"cell": {"a": 7.854, "b": 13.439, "c": 8.944, "beta": 106.99}, "sites": [["Rb", "4g", 0, 0.1693, 0], ["U", "2c", 0, 0, 0.5], ["Np", "4h", 0, 0.3336, 0.5], ["Te", "4i", 0.2619, 0, 0.2963], ["Te", "8j", 0.2331, 0.1623, 0.703]], "relaxed_in": "r²SCAN+rVV10", "starting_structure": "a calculated one from the Alexandria database"}, "values": {"magnetic_order": "ferromagnetic", "kind_of_order_is_decided_in_this_method": false, "net_moment_μB_per_formula_unit": 10.0, "magnetisation_T": 0.26, "site_moments_μB": {"U": 2.31, "Np": 3.77, "Te1": -0.07, "Te2": -0.08}, "spin_polarisation_at_fermi_level_percent": 100, "whole_band_gap_of_the_insulating_spin_eV": 2.31, "with_spin_orbit": {"sizes_of_spin_moments_μB": {"U": 2.18, "Np": 3.63}, "net_spin_moment_μB_per_formula_unit": 9.67}, "without_it_on_the_same_k_points": {"sizes_of_spin_moments_μB": {"U": 2.32, "Np": 3.77}, "net_spin_moment_μB_per_formula_unit": 10.0}, "list_of_orders_from_another_structure_or_filling": [{"order": "spins opposed in all of the Np–Np pairs at 4.47 Å, 1/3 of the Np–U pairs at 4.50 Å and half at 8.96 Å", "energy_meV_per_magnetic_atom": -101}, {"order": "spins opposed in none of the Np–Np pairs at 4.47 Å, 2/3 of the Np–U pairs at 4.50 Å and all at 8.96 Å", "energy_meV_per_magnetic_atom": -89}, {"order": "spins opposed in all of the Np–Np pairs at 4.47 Å, 2/3 of the Np–U pairs at 4.50 Å and half at 8.96 Å", "energy_meV_per_magnetic_atom": -82}, {"order": "Np opposed to U (spins opposed in none of the Np–Np pairs at 4.47 Å, all of the Np–U pairs at 4.50 Å and all at 8.96 Å)", "energy_meV_per_magnetic_atom": -44}, {"order": "parallel spins", "energy_meV_per_magnetic_atom": 0}]}, "ground_state": {"method": "r²SCAN+rVV10", "program": "dft", "energy_above_hull_meV_per_atom": 32}, "notes_on_the_results": {"notes": ["By their coarse meshes of k-points, the list's energies can be several meV off.", "The magnetic order is undecided, since an order that lay near or below parallel spins in rougher runs has no final run on this structure. The values are for the lowest that has one.", "This is the lowest state found from 12 collinear starts. The list's distances and energies, per U or Np atom, are from rougher runs with fewer k-points, on the structure to which parallel spins first relaxed. With the two compared states relaxed and with the full k-points, the best other state lies 15.2 meV per U or Np atom higher. The gap depends on the magnetic order: on the k-points of the final runs in r²SCAN+rVV10, an order with opposed spins at +15.2 meV per U or Np atom has a gap of about 0.4 eV, where the given order has none. The list leaves out further states, from −81 up.", "Parallel spins gain 122 meV per U or Np atom in another structure, to which an opposed order led. Much of that gain may come from another filling of the f orbitals, and not from the atoms' moves.", "Another order, which lay 44 meV per U or Np atom below parallel spins in the rougher runs, has no final run on this state's structure. So their lead may be smaller.", "The list is from before parallel spins gained 122 meV per U or Np atom, so its differences hold much of that gain, and aren't couplings of the spins.", "It is a half-metal, with its gap in the minority spin. DFT can miss strong correlation in the 5f bands of uranium and neptunium, so the real states at the Fermi level may be quite different.", "The ground state's bands, in r²SCAN+rVV10, touch or overlap only slightly, and that functional can close a real gap.", "Spin–orbit coupling takes the ground state's density of states at the Fermi level from 0.09 to 0.03 per eV per atom."]}}